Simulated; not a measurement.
{"material": "amorphous SiO₂/largely crystalline HfO₂ with an oxide layer of 75% Ge and 25% Po", "family": "dipole layers between amorphous silica and largely crystalline hafnia", "design": {"dopant": "Po", "codopant": "Ge", "share": 75}, "added_cations_1e14_per_cm2": {"Ge": 5.44, "Po": 1.81}, "method": "Learned potentials made this structure. NEP89 quenched the two films, and PET-MAD relaxed them, and then, with every mass set to 25 u, melted the middle of the stack at 5000 K, held it at 3200 K for 4.5 ps, cooled it to 1400 K in 9 ps and then to 100 K, and relaxed it. r²SCAN at 500 eV (PAW, Γ point, dipole correction) then relaxed it for up to 12 steps, towards 0.12 eV/Å. Atoms tagged 0 stayed where the potentials put them, and those tagged 2 moved as one body. The undoped stacks' and crystalline oxides' values were calculated beforehand in the DFT code, with the same PAW files. A threshold shift is the vacuum step of a blank, which is the same stack with a layer of HfO₂, less this stack's.", "check_against_measurements": "This method missed its check: for six elements, differences between mean shifts were 0.32 V off, where 0.25 was allowed and predicting no change gives 0.44. That supports a large change's direction, and not its size. The other quantities are unchecked. No measured shift was compared for Ge. No measured shift was compared for Po.", "limits": "There is no silicon channel, gate metal or fixed charge, and the layer was put at the interface by hand. The potentials have no explicit long-range electrostatics. PET-MAD's energies favour large dipoles more than r²SCAN's do, so it probably exaggerates differences between layers. The slab's free faces can set its gap. The melt's height is fixed by an assumed volume for each oxide, which the added thickness mostly repeats.", "note": "This is one small glass. Its step scatters from glass to glass by 0.6 to 1.2 V, depending on the layer, so only the mean of many is a prediction. A state's shares are as the DFT code divides it among the atoms, and another division would give other shares.", "zero_of_the_shifts": "The blank only adds HfO₂ to HfO₂, which should shift nothing, yet its vacuum step lies 0.26 ± 0.05 V from that of the stack with no layer, for an unknown cause. So the zero of these shifts is unsure by about that much, and those from the blank were mostly more negative than the measured ones.", "threshold_shift_of_all_cells_V": {"mean": -0.609, "standard_error": 0.074, "cells": 126, "mean_from_the_stack_with_no_layer": -0.348}, "r2SCAN": {"vacuum_step_hafnia_less_silica_eV": -1.358, "slab_gap_eV": 3.5, "highest_filled_state_shares": {"O": 0.95, "Si": 0.0, "Hf": 0.04, "Po": 0.0, "Ge": 0.0}, "lowest_empty_state_shares": {"O": 0.47, "Si": 0.02, "Hf": 0.05, "Po": 0.33, "Ge": 0.13}, "threshold_shift_V": -0.267, "largest_force_left_eV_per_angstrom": 0.06, "dopants": {"Ge": {"effective_coordination_number": 4.08, "oxygen_bond_angstrom": 1.771, "share_of_its_oxygens_on_Si": 0.22, "share_of_its_oxygens_on_Hf": 0.52}, "Po": {"effective_coordination_number": 3.5, "oxygen_bond_angstrom": 2.054, "share_of_its_oxygens_on_Si": 0.38, "share_of_its_oxygens_on_Hf": 0.12}}, "Si_O_Si_bridges": 44, "oxygens_on_one_Si": 8, "O_O_bonds": 0}, "structure_from_the_learned_potentials": {"cell_angstrom": [10.5, 10.5, 29.0], "elements": "O Si O O O O O O O O O O O Si Si Si O O Si Si O O O O Si Si O Si Si O Si O Si O O O O Si O Si Si O O O Si O O O O O Si O O O O O O O Si O Si O Si O O Si Si Si Si O O O O Hf O O O Hf O O O Hf O O Hf O O Hf Hf O O Hf O O O O Hf O O O O Hf Hf O Hf O Hf Hf O Hf O O O Hf O O Hf O O Hf O O O Hf Hf O Hf O O O O Hf Hf O O Hf O O O O O Hf O O Po O O O O Ge O Ge O O O O Ge O O Po O Ge Ge O Ge O O O", "tags": "100110001110111100110010000011100110110001111101011010011110000111001100121121222111221122211111122121222221211212221121221121112212211221112221111111111111111111111111", "positions_angstrom": [[7.155, 8.578, 11.669], [8.002, 7.991, 5.963], [7.133, 3.147, 7.334], [7.948, 6.51, 9.381], [0.956, 6.692, 10.434], [8.863, 3.274, 5.426], [6.727, 7.056, 5.576], [1.797, 2.548, 8.413], [9.643, 7.819, 12.081], [4.849, 3.218, 10.645], [3.098, 5.366, 10.68], [3.029, 1.208, 6.499], [8.982, 10.459, 11.828], [4.854, 10.495, 12.123], [0.346, 3.743, 11.833], [1.941, 7.322, 14.338], [7.755, 9.486, 5.301], [6.931, 1.698, 5.077], [4.515, 4.738, 11.042], [2.234, 10.292, 13.463], [6.109, 5.636, 7.709], [7.339, 0.576, 7.437], [0.404, 3.577, 10.204], [2.779, 5.827, 8.314], [5.842, 5.8, 6.122], [6.678, 1.872, 8.204], [9.803, 2.257, 7.882], [6.895, 0.259, 5.878], [4.407, 8.843, 9.379], [8.859, 4.191, 19.122], [0.151, 6.595, 11.86], [10.271, 7.116, 8.094], [10.006, 3.238, 6.563], [0.9, 10.458, 12.573], [8.783, 4.089, 14.249], [5.298, 10.439, 5.881], [4.492, 4.857, 12.671], [6.25, 2.509, 11.138], [10.113, 4.796, 7.009], [2.876, 5.554, 6.715], [8.895, 7.682, 8.752], [7.045, 2.099, 9.766], [7.054, 3.486, 12.137], [4.731, 9.718, 10.701], [8.698, 8.924, 11.386], [10.185, 2.336, 12.332], [8.03, 8.326, 7.547], [5.696, 5.654, 10.399], [1.516, 6.285, 6.13], [6.175, 7.77, 14.813], [10.339, 0.834, 11.718], [4.183, 9.732, 8.046], [5.893, 1.187, 11.962], [0.881, 2.665, 5.914], [4.234, 6.1, 5.991], [9.111, 8.85, 9.818], [4.312, 9.097, 16.419], [3.104, 7.956, 9.756], [2.414, 6.492, 9.748], [3.01, 3.944, 6.521], [10.464, 6.344, 6.67], [6.355, 4.455, 5.306], [4.367, 0.51, 7.084], [9.992, 5.116, 11.974], [0.241, 1.011, 10.126], [6.349, 6.407, 9.113], [2.219, 2.569, 6.833], [7.271, 3.165, 5.721], [0.381, 2.322, 9.167], [5.646, 7.858, 9.058], [9.401, 7.14, 5.664], [5.075, 1.674, 7.987], [3.597, 2.07, 19.907], [9.223, 10.013, 23.495], [3.387, 0.49, 12.558], [0.482, 1.948, 20.239], [5.722, 8.549, 22.102], [9.365, 6.074, 19.815], [2.223, 0.772, 21.915], [2.223, 3.298, 22.104], [7.473, 0.806, 23.871], [7.66, 8.364, 17.841], [4.543, 3.446, 17.303], [0.491, 4.782, 20.093], [7.472, 7.431, 22.392], [3.971, 6.057, 23.863], [4.652, 6.369, 17.814], [5.918, 5.097, 16.778], [2.223, 10.014, 23.496], [3.974, 8.865, 23.923], [9.221, 0.767, 21.912], [5.912, 0.022, 19.8], [7.544, 1.763, 20.352], [1.218, 1.556, 17.729], [7.499, 3.481, 16.681], [5.832, 8.512, 18.854], [7.316, 2.837, 18.621], [3.973, 0.807, 23.867], [2.223, 8.548, 22.104], [0.448, 9.87, 19.834], [5.723, 6.024, 21.91], [2.185, 5.879, 19.821], [3.972, 2.182, 22.396], [9.222, 3.292, 22.107], [5.723, 4.766, 23.492], [7.47, 3.617, 23.922], [3.971, 7.433, 22.393], [0.251, 3.368, 18.686], [7.472, 8.865, 23.918], [3.831, 8.364, 18.211], [5.972, 1.291, 18.378], [0.474, 3.614, 23.922], [9.514, 7.393, 18.201], [5.724, 10.016, 23.495], [9.224, 8.544, 22.104], [0.47, 6.055, 23.872], [9.349, 0.465, 19.93], [7.516, 6.932, 20.236], [9.226, 6.016, 21.911], [2.1, 0.461, 19.547], [2.217, 6.021, 21.913], [3.973, 3.616, 23.921], [2.18, 4.126, 18.48], [0.703, 8.271, 17.481], [0.472, 7.427, 22.397], [2.111, 0.588, 14.874], [5.617, 6.27, 19.681], [3.885, 7.292, 20.254], [0.473, 8.864, 23.923], [7.472, 6.058, 23.863], [3.931, 9.981, 19.672], [2.222, 4.765, 23.495], [7.472, 2.18, 22.397], [0.524, 7.185, 20.352], [3.527, 3.17, 14.674], [0.473, 2.179, 22.396], [5.722, 3.299, 22.101], [9.186, 1.699, 18.229], [6.236, 4.471, 18.904], [10.339, 3.988, 16.785], [5.725, 0.773, 21.914], [9.223, 4.764, 23.495], [0.47, 0.804, 23.867], [7.181, 6.504, 17.352], [5.89, 7.428, 12.849], [2.594, 8.716, 13.752], [9.879, 9.794, 17.077], [4.03, 4.808, 20.073], [1.749, 3.93, 12.67], [3.792, 3.506, 18.905], [7.478, 6.133, 12.849], [5.675, 9.474, 15.37], [2.165, 9.626, 17.934], [9.579, 1.709, 15.482], [7.854, 9.735, 19.472], [1.148, 6.702, 13.097], [10.239, 0.958, 16.893], [5.363, 9.528, 13.344], [6.072, 4.782, 14.818], [3.614, 1.601, 15.966], [2.152, 7.063, 18.198], [3.062, 4.522, 13.686], [7.249, 4.548, 13.541], [1.075, 7.686, 15.64], [9.049, 3.395, 15.802], [5.274, 0.794, 15.148], [2.983, 6.044, 14.608], [7.121, 9.556, 16.388]]}, "structure_after_r2SCAN": {"cell_angstrom": [10.5, 10.5, 29.0], "elements": "O Si O O O O O O O O O O O Si Si Si O O Si Si O O O O Si Si O Si Si O Si O Si O O O O Si O Si Si O O O Si O O O O O Si O O O O O O O Si O Si O Si O O Si Si Si Si O O O O Hf O O O Hf O O O Hf O O Hf O O Hf Hf O O Hf O O O O Hf O O O O Hf Hf O Hf O Hf Hf O Hf O O O Hf O O Hf O O Hf O O O Hf Hf O Hf O O O O Hf Hf O O Hf O O O O O Hf O O Po O O O O Ge O Ge O O O O Ge O O Po O Ge Ge O Ge O O O", "tags": "100110001110111100110010000011100110110001111101011010011110000111001100121121222111221122211111122121222221211212221121221121112212211221112221111111111111111111111111", "positions_angstrom": [[7.231, 8.543, 11.631], [8.002, 7.991, 5.963], [7.133, 3.147, 7.334], [7.965, 6.505, 9.378], [1.045, 6.691, 10.507], [8.863, 3.274, 5.426], [6.727, 7.056, 5.576], [1.797, 2.548, 8.413], [9.714, 7.818, 12.079], [4.939, 3.163, 10.639], [3.164, 5.312, 10.65], [3.029, 1.208, 6.499], [9.049, 10.443, 11.834], [4.924, 10.442, 12.129], [0.401, 3.724, 11.807], [2.027, 7.272, 14.375], [7.755, 9.486, 5.301], [6.931, 1.698, 5.077], [4.579, 4.683, 11.013], [2.294, 10.216, 13.454], [6.109, 5.636, 7.709], [7.339, 0.576, 7.437], [0.403, 3.563, 10.181], [2.779, 5.827, 8.314], [5.842, 5.8, 6.122], [6.678, 1.872, 8.204], [9.803, 2.257, 7.882], [6.895, 0.259, 5.878], [4.438, 8.841, 9.372], [9.214, 4.011, 18.934], [0.207, 6.575, 11.913], [10.271, 7.116, 8.094], [10.006, 3.238, 6.563], [0.989, 10.432, 12.53], [9.061, 4.082, 14.122], [5.298, 10.439, 5.881], [4.575, 4.801, 12.633], [6.333, 2.439, 11.129], [10.113, 4.796, 7.009], [2.876, 5.554, 6.715], [8.895, 7.682, 8.752], [7.097, 2.029, 9.749], [7.238, 3.375, 12.065], [4.771, 9.71, 10.689], [8.77, 8.913, 11.377], [10.272, 2.307, 12.318], [8.03, 8.326, 7.547], [5.742, 5.618, 10.374], [1.516, 6.285, 6.13], [6.519, 7.702, 14.647], [10.412, 0.809, 11.704], [4.183, 9.732, 8.046], [5.963, 1.137, 11.972], [0.881, 2.665, 5.914], [4.234, 6.1, 5.991], [9.16, 8.846, 9.805], [4.625, 8.902, 16.216], [3.16, 7.93, 9.766], [2.466, 6.47, 9.767], [3.01, 3.944, 6.521], [10.464, 6.344, 6.67], [6.355, 4.455, 5.306], [4.367, 0.51, 7.084], [10.048, 5.095, 11.934], [0.282, 0.989, 10.106], [6.372, 6.403, 9.103], [2.219, 2.569, 6.833], [7.271, 3.165, 5.721], [0.383, 2.308, 9.156], [5.68, 7.858, 9.059], [9.401, 7.14, 5.664], [5.075, 1.674, 7.987], [3.921, 1.91, 19.672], [9.609, 9.814, 23.282], [3.479, 0.449, 12.616], [0.858, 1.752, 20.028], [6.108, 8.351, 21.889], [9.706, 5.894, 19.603], [2.609, 0.574, 21.702], [2.61, 3.099, 21.891], [7.859, 0.608, 23.658], [8.008, 8.252, 17.547], [4.91, 3.269, 17.109], [0.859, 4.631, 19.867], [7.858, 7.232, 22.179], [4.357, 5.858, 23.65], [5.004, 6.186, 17.651], [6.261, 4.955, 16.606], [2.609, 9.816, 23.284], [4.36, 8.666, 23.71], [9.607, 0.568, 21.7], [6.317, -0.171, 19.609], [7.94, 1.573, 20.135], [1.574, 1.437, 17.502], [7.831, 3.326, 16.482], [6.224, 8.356, 18.621], [7.671, 2.66, 18.405], [4.359, 0.608, 23.654], [2.609, 8.349, 21.892], [0.796, 9.669, 19.484], [6.11, 5.825, 21.697], [2.57, 5.71, 19.605], [4.359, 1.983, 22.183], [9.609, 3.094, 21.894], [6.109, 4.568, 23.279], [7.856, 3.418, 23.709], [4.357, 7.234, 22.181], [0.615, 3.209, 18.466], [7.858, 8.666, 23.706], [4.217, 8.218, 18.019], [6.313, 1.121, 18.214], [0.86, 3.415, 23.709], [9.791, 7.257, 18.052], [6.11, 9.817, 23.282], [9.61, 8.345, 21.891], [0.856, 5.856, 23.659], [9.714, 0.32, 19.689], [7.878, 6.746, 20.061], [9.612, 5.818, 21.698], [2.519, 0.304, 19.395], [2.603, 5.822, 21.7], [4.359, 3.418, 23.709], [2.551, 3.978, 18.261], [1.024, 8.232, 17.655], [0.858, 7.229, 22.184], [2.181, 0.464, 14.897], [5.999, 6.095, 19.496], [4.278, 7.114, 20.061], [0.859, 8.665, 23.71], [7.858, 5.859, 23.65], [4.336, 9.809, 19.553], [2.608, 4.566, 23.282], [7.858, 1.981, 22.184], [0.9, 7.042, 20.093], [3.576, 3.098, 14.603], [0.859, 1.98, 22.183], [6.109, 3.1, 21.888], [9.56, 1.56, 17.998], [6.607, 4.299, 18.716], [10.676, 3.867, 16.589], [6.111, 0.574, 21.702], [9.609, 4.566, 23.283], [0.857, 0.606, 23.654], [7.517, 6.379, 17.12], [6.062, 7.314, 12.769], [2.642, 8.631, 13.664], [10.209, 9.664, 16.883], [4.404, 4.622, 19.896], [1.82, 3.908, 12.614], [4.157, 3.359, 18.702], [7.625, 6.034, 12.646], [5.938, 9.416, 15.182], [2.62, 9.561, 17.781], [9.893, 1.601, 15.264], [8.254, 9.564, 19.225], [1.094, 6.63, 13.236], [10.627, 0.808, 16.624], [5.444, 9.424, 13.294], [6.311, 4.675, 14.648], [3.797, 1.525, 15.85], [2.55, 6.959, 18.042], [3.139, 4.475, 13.638], [7.512, 4.478, 13.404], [1.325, 7.663, 15.747], [9.383, 3.277, 15.612], [5.45, 0.734, 15.058], [3.102, 6.002, 14.533], [7.412, 9.523, 16.161]]}, "run_times": ["melt and quench of 2 cells with the learned potential PET-MAD, 64 runs (168 atoms): 3,401 to 5,595 s each on 4 vCPUs (AMD EPYC, Intel Xeon).", "r²SCAN relaxation, 128 runs (168 atoms): 415 to 2,333 s each on 16 vCPUs (AMD EPYC, Intel Xeon).", "HSE06 single point, 4 runs (168 atoms): 967 to 1,011 s each on 16 vCPUs (AMD EPYC)."]}